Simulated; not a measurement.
{"formula": "C6H10FNO4", "space_group": "P-1", "property": "electric field gradients and quadrupole couplings", "method": {"name": "r²SCAN+rVV10", "program": "dft", "known_error": "In our tests on 74 crystals, 83 quadrupole couplings of various elements lay typically 10% from the measured ones, and within 25% four times in five, though small ones can be far off."}, "notes": ["The gradients are for atoms at rest. Vzz is the tensor's principal value of largest size. A coupling is the size of eQVzz/h, for the isotope's tabulated quadrupole moment Q (Stone, IAEA, INDC(NDS)-0833, 2021). A site's number counts its element's sites in the structure's order.", "Our tests had no ²H, and no ¹⁴N in a molecule. Where water or a CH₃, NH₃ or NH₄ group turns, a measured coupling is an average, and can be far smaller.", "The remaining notes are on the crystal's structure and ground state.", "In a crystal of molecules, the gap in r²SCAN+rVV10 was typically 35 to 45% narrower than by G₀W₀ in our tests."], "caution": "Some of these results are doubtful; see the notes after them.", "values": {"sites": {"C1": {"Vzz_1e21_V_per_m2": 3.28, "asymmetry": 0.37}, "C2": {"Vzz_1e21_V_per_m2": 5.46, "asymmetry": 0.03}, "C3": {"Vzz_1e21_V_per_m2": 3.21, "asymmetry": 0.2}, "C4": {"Vzz_1e21_V_per_m2": 1.45, "asymmetry": 0.78}, "C5": {"Vzz_1e21_V_per_m2": 4.8, "asymmetry": 0.12}, "C6": {"Vzz_1e21_V_per_m2": 3.33, "asymmetry": 0.91}, "H1": {"Vzz_1e21_V_per_m2": 2.63, "asymmetry": 0.17, "isotope": "2H", "quadrupole_coupling_size_MHz": 0.182, "highest_NQR_line_MHz": 0.144}, "H2": {"Vzz_1e21_V_per_m2": 2.73, "asymmetry": 0.06, "isotope": "2H", "quadrupole_coupling_size_MHz": 0.189, "highest_NQR_line_MHz": 0.145}, "H3": {"Vzz_1e21_V_per_m2": 2.66, "asymmetry": 0.06, "isotope": "2H", "quadrupole_coupling_size_MHz": 0.184, "highest_NQR_line_MHz": 0.141}, "H4": {"Vzz_1e21_V_per_m2": 2.8, "asymmetry": 0.09, "isotope": "2H", "quadrupole_coupling_size_MHz": 0.193, "highest_NQR_line_MHz": 0.149}, "H5": {"Vzz_1e21_V_per_m2": 3.63, "asymmetry": 0.13, "isotope": "2H", "quadrupole_coupling_size_MHz": 0.251, "highest_NQR_line_MHz": 0.196}, "H6": {"Vzz_1e21_V_per_m2": 2.79, "asymmetry": 0.08, "isotope": "2H", "quadrupole_coupling_size_MHz": 0.193, "highest_NQR_line_MHz": 0.148}, "H7": {"Vzz_1e21_V_per_m2": 2.7, "asymmetry": 0.09, "isotope": "2H", "quadrupole_coupling_size_MHz": 0.187, "highest_NQR_line_MHz": 0.144}, "H8": {"Vzz_1e21_V_per_m2": 2.73, "asymmetry": 0.03, "isotope": "2H", "quadrupole_coupling_size_MHz": 0.189, "highest_NQR_line_MHz": 0.143}, "H9": {"Vzz_1e21_V_per_m2": 3.64, "asymmetry": 0.14, "isotope": "2H", "quadrupole_coupling_size_MHz": 0.252, "highest_NQR_line_MHz": 0.197}, "H10": {"Vzz_1e21_V_per_m2": 2.75, "asymmetry": 0.03, "isotope": "2H", "quadrupole_coupling_size_MHz": 0.19, "highest_NQR_line_MHz": 0.144}, "O1": {"Vzz_1e21_V_per_m2": 15.0, "asymmetry": 0.36, "isotope": "17O", "quadrupole_coupling_size_MHz": 9.31, "highest_NQR_line_MHz": 2.73}, "O2": {"Vzz_1e21_V_per_m2": -14.0, "asymmetry": 0.79, "isotope": "17O", "quadrupole_coupling_size_MHz": 8.67, "highest_NQR_line_MHz": 2.37}, "O3": {"Vzz_1e21_V_per_m2": -12.0, "asymmetry": 0.69, "isotope": "17O", "quadrupole_coupling_size_MHz": 7.46, "highest_NQR_line_MHz": 2.08}, "O4": {"Vzz_1e21_V_per_m2": -14.7, "asymmetry": 0.03, "isotope": "17O", "quadrupole_coupling_size_MHz": 9.07, "highest_NQR_line_MHz": 2.72}, "N": {"Vzz_1e21_V_per_m2": -5.55, "asymmetry": 0.49, "Vzz_axis": "at 85° to the line to its nearest atom, an H", "isotope": "14N", "quadrupole_coupling_size_MHz": 2.74, "highest_NQR_line_MHz": 2.4}, "F": {"Vzz_1e21_V_per_m2": 29.0, "asymmetry": 0.04}}}, "structure": {"cell": {"a": 6.412, "b": 6.501, "c": 9.544, "alpha": 99.09, "beta": 100.34, "gamma": 100.61}, "sites": [["C", "2i", 0.069, 0.0469, 0.2753], ["C", "2i", 0.19, 0.6254, 0.8877], ["C", "2i", 0.2685, 0.7945, 0.334], ["C", "2i", 0.3012, 0.1334, 0.2598], ["C", "2i", 0.4072, 0.9421, 0.259], ["C", "2i", 0.4101, 0.8247, 0.1083], ["H", "2i", 0.0382, 0.2273, 0.6253], ["H", "2i", 0.0113, 0.1628, 0.3454], ["H", "2i", 0.0462, 0.0031, 0.8293], ["H", "2i", 0.0171, 0.5788, 0.8404], ["H", "2i", 0.2456, 0.5003, 0.5146], ["H", "2i", 0.2737, 0.7256, 0.825], ["H", "2i", 0.2596, 0.4858, 0.8948], ["H", "2i", 0.3079, 0.2052, 0.1647], ["H", "2i", 0.3903, 0.3894, 0.611], ["H", "2i", 0.3898, 0.2509, 0.3566], ["O", "2i", 0.2083, 0.7453, 0.0328], ["O", "2i", 0.2452, 0.419, 0.5922], ["O", "2i", 0.325, 0.6382, 0.3761], ["O", "2i", 0.4266, 0.1928, 0.9343], ["N", "2i", 0.0877, 0.8616, 0.3412], ["F", "2i", 0.3806, 0.0036, 0.6616]], "relaxed_in": "r²SCAN+rVV10", "starting_structure": "a measured one from the Crystallography Open Database"}, "ground_state": {"method": "r²SCAN+rVV10", "program": "dft", "energy_above_hull_meV_per_atom": 204, "magnetic_order": "none"}, "notes_on_the_results": {"notes": ["By Löwdin's projections, N's p orbital along the axis of Vzz holds 1.53 electrons, and the two across it 1.25 each on average. These counts move charge from anions to cations, so they compare only between sites with like neighbours, and to about 0.03 electron. In our tests such counts followed large changes of a gradient, but not always those of about 10%.", "Where the asymmetry is near 1, Vzz's sign and axis say little.", "The remaining notes are on the crystal's structure and ground state.", "Its volume ends 6% smaller than in the measured structure from which it began. The calculation leaves out thermal and zero-point expansion."]}, "run_times": {"this_property": ["r²SCAN+rVV10 single point with electric field gradients (44 atoms, 120 k-points): 15 s on 16 vCPUs (AMD EPYC).", "r²SCAN+rVV10 single point (44 atoms, 120 k-points): 24 s on 16 vCPUs (AMD EPYC).", "Together these used 10 vCPU-minutes."]}}